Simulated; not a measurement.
{"formula": "Mn2(SO4)3", "space_group": "C2/c", "property": "band gap", "method": {"name": "HSE06, without phonons or spin–orbit coupling", "program": "dft", "known_error": "In our tests on 44 magnetic insulators of 3d metals, HSE06 missed the measured gap, mostly an edge of absorption, by 0.7 eV on average, and was usually too wide."}, "notes": ["Excitations within a partly filled d shell can absorb light far below this gap.", "Coordinates of k are in the reciprocal axes of the conventional cell.", "The remaining notes are on the crystal's structure and ground state.", "r²SCAN+U can choose the wrong magnetic order, or give one to a crystal that really has none."], "caution": "The crystal's structure or ground state is in some doubt; see the notes after the results.", "values": {"band_gap_eV": 2.84, "gap_type": "direct", "valence_top_at": "zone-boundary point k = (1, 0, 0)", "conduction_bottom_at": "zone-boundary point k = (1, 0, 0)", "least_direct_gap_eV": 2.84, "sizes_of_the_largest_moments_within_atomic_spheres_μB": {"Mn": 3.36}}, "structure": {"cell": {"a": 13.096, "b": 8.309, "c": 9.036, "beta": 120.29}, "sites": [["Mn", "8f", 0.1183, 0.2501, 0.0384], ["S", "4e", 0, 0.0288, 0.25], ["S", "8f", 0.1454, 0.3934, 0.6616], ["O", "8f", 0.0201, 0.3671, 0.6191], ["O", "8f", 0.0571, 0.1247, 0.1779], ["O", "8f", 0.0937, 0.0747, 0.8851], ["O", "8f", 0.1688, 0.4291, 0.1916], ["O", "8f", 0.1712, 0.328, 0.5391], ["O", "8f", 0.2175, 0.3245, 0.8399]], "relaxed_in": "r²SCAN+U (U = 1.7 eV on Mn)", "starting_structure": "a calculated one from the Materials Project"}, "ground_state": {"method": "r²SCAN+U", "program": "dft", "energy_above_hull_meV_per_atom": 42, "band_gap_eV": 1.4, "magnetic_order": "ferromagnetic"}, "notes_on_the_results": {"notes": ["Both edges belong to the majority spin.", "The remaining notes are on the crystal's structure and ground state.", "The crystal lies 42 meV per atom above another structure of this formula, one from the Materials Project in space group P2_1/c.", "The gap depends on the magnetic order: on the k-points of the final runs in r²SCAN+U, an order with opposed spins at +3.0 meV per Mn has a gap about 0.4 eV wider than the given order's."]}, "run_times": {"this_property": ["HSE06 single point with band energies (34 atoms, 18 k-points, bands at 4 k-points, spin-polarised): 43 s on 16 vCPUs (AMD EPYC)."]}}